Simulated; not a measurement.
{"property": "XPS core-level shifts at a defect", "host": "β-Ga₂O₃", "formula": "Ga2O3", "space_group": "C2/m", "defect": "Hg on a site of Ga", "symbol": "Hg_Ga(-1)", "charge": -1, "series": ["Core-level shifts of the host's atoms around a guest on a site of Ga in β-Ga₂O₃"], "method": "Every value is calculated by DFT, and not measured, in the plane-wave PAW program VASP 6.6.1. The cell has 170 sites, on a lattice from r²SCAN in our DFT code, with one mean-value k-point, a cutoff of 410 eV, a finer grid for the density than usual and the PAW files Ga_d_GW, Hg and O. The start is the lowest state of this charge in an earlier search of many sites, shapes and spins, in r²SCAN and HSE06. Its relaxation is in the meta-GGA r²SCAN, as a closed shell. That state's bonds, charges and core levels are used to choose at most three atoms, within 5.5 Å of the defect. On that structure, r²SCAN, the screened hybrid HSE06 and the GGA PBEsol give each one's binding energy as the difference of two total energies (ΔSCF), without and with a whole core hole. Its electron leaves the cell, the valence electrons relax, and the atoms and the other core electrons are held. The hole has no spin, and there is no spin–orbit coupling. Such an energy holds a constant of the PAW file, so only its shift is given, from a reference in the same supercell. Our own code aligns each cell with the perfect one by its far atoms' core levels, and takes out the potential of a charged defect's images, as Kumagai and Oba's point charges (Phys. Rev. B 89, 195205) in the crystal's calculated static permittivity. Bader charges are from critic2, with the smooth valence density summed in the whole density's basins, so they can differ from all-electron ones. The warm-ups start from neutral atoms' density, which in a charged cell draws a harmless warning from VASP's mixer (BRMIX).", "definitions": "A positive shift is to a higher binding energy. It's that between two peaks of one sample, with one Fermi level, in the limit of few defects. A defect that moves the Fermi level also moves all the peaks together, which isn't counted. A charged defect's own potential is counted, with no screening by free carriers or by a nearby defect of the other sign. The initial-state part is from the Kohn–Sham core level in the ground state, and the screening part is the rest, which is negative where the electrons screen the hole better than at the reference. The final state is the one that an SCF with a closed shell reached, and there are no satellites, widths or intensities. Few atoms lie beside a dilute defect, so a shift doesn't show that its peak could be seen. A small v is a vacancy.", "lab_check": "This method missed its lab check, whose mark was a mean miss of 25%. On 36 shifts of a host's atom with one or two known bonds changed, r²SCAN's mean miss was 0.63 eV, or 56% of the measured shifts' mean size (59% in HSE06 and 52% in PBEsol). Of the 34 that were measured at 0.3 eV or more, it gave 33 the right sign and 1 almost no shift, but it gave the smaller shift of Si–H in silicon the wrong sign. All are lines of O, C, Si, Ge or As, so no metal's line was checked, and none was measured at a lone defect in a bulk crystal. They are of the same bond at a surface, at an interface or in a film, where its strain, screening and charge differ. Our shift was too large in 13 of the 14 where our defect was charged (mostly O–H), and too small in 15 of the 22 where it was neutral. On 6 shifts between two forms of a guest, mostly in heavily doped or implanted samples, r²SCAN's mean miss was 2.55 eV (89%), with every sign right. Most of that miss is from two shifts in SiO₂ between forms of opposite charge, which it made about 2.5 times too large.", "known_error": "In our tests in r²SCAN, a cell about twice as large moved 35 shifts at 16 charged defects by a mean 0.02 eV (1.5% of their mean size) and at most 0.08, and 12 shifts at 6 neutral ones by a mean 0.04 eV (6%) and at most 0.15, at a deep defect in silicon. A cutoff of 600 eV with harder PAW files for the light elements moved 20 shifts by a mean 0.01 eV (0.7%). Like atoms' core levels in the perfect cells differ by up to 0.04 eV, and mostly by under 0.01, so a shift of under 0.1 eV means little. Searching 47 defects again, with three times the random moves, found a state that was over 0.1 eV lower at 5 of their 154 stable charges (3%), all in oxides.", "notes": ["Hg's own line isn't given, as this defect is the reference for Hg's other forms in this crystal."], "lines": [{"line": "O 1s", "atom": "O2", "which": "the O whose bonds the defect changes most, or one of several such, which is on or near a site of its own, 2.2 Å from the nearest part of the defect", "neighbours_in_r²SCAN": "2 Ga at 1.80 Å and 1 Hg at 2.19 Å", "Bader_charge_in_r²SCAN_e": -1.25, "against": "the line of O on the same kind of site in the perfect crystal", "shift_eV": {"r²SCAN": -1.0, "HSE06": -1.0, "PBEsol": -0.96}, "shift_from_the_mean_line_of_all_its_sites_eV": {"r²SCAN": -0.88, "HSE06": -0.87, "PBEsol": -0.85}, "agreement_between_methods": "The three methods agree on the sign. They span 0.04 eV, or 4% of their mean size.", "parts_in_r²SCAN_eV": {"initial_state": -0.81, "screening": -0.19}, "alignment_and_images_included_in_r²SCAN_eV": -0.28, "reference_sites_in_r²SCAN": [{"share": 0.33, "neighbours": "4 Ga at 1.87 to 2.08 Å", "Bader_charge_e": -1.31, "shift_from_the_mean_eV": 0.1}, {"is_this_atom's": true, "share": 0.33, "neighbours": "3 Ga at 1.84 to 1.94 Å", "Bader_charge_e": -1.3, "shift_from_the_mean_eV": 0.12}, {"share": 0.33, "neighbours": "3 Ga at 1.84 to 1.94 Å", "Bader_charge_e": -1.3, "shift_from_the_mean_eV": -0.22}]}, {"line": "Ga 2p", "atom": "Ga10", "which": "of the Ga at and around the defect, the one with the largest initial-state shift, which is on or near a site of its own, 3.1 Å from the nearest part of the defect", "neighbours_in_r²SCAN": "6 O at 1.90 to 2.06 Å", "Bader_charge_in_r²SCAN_e": 2.0, "against": "the line of Ga on the same kind of site in the perfect crystal", "shift_eV": {"r²SCAN": -0.52, "HSE06": -0.53, "PBEsol": -0.5}, "shift_from_the_mean_line_of_all_its_sites_eV": {"r²SCAN": -0.56, "HSE06": -0.57, "PBEsol": -0.56}, "agreement_between_methods": "The three methods agree on the sign. They span 0.03 eV, or 6% of their mean size.", "parts_in_r²SCAN_eV": {"initial_state": -0.5, "screening": -0.02}, "alignment_and_images_included_in_r²SCAN_eV": -0.28, "reference_sites_in_r²SCAN": [{"share": 0.5, "neighbours": "4 O at 1.84 to 1.87 Å", "Bader_charge_e": 1.91, "shift_from_the_mean_eV": 0.04}, {"is_this_atom's": true, "share": 0.5, "neighbours": "6 O at 1.94 to 2.08 Å", "Bader_charge_e": 2.0, "shift_from_the_mean_eV": -0.04}]}], "structure_in_r²SCAN": {"shape": "One Hg lies on a 6-fold site of Ga, with 6 O at 2.19 to 2.44 Å. The site of Ga that holds Hg is of kind 2 of 2, which has 6 O at 1.94 to 2.07 Å in the perfect crystal.", "largest_force_eV_per_Å": 0.03, "nearest_and_most_shifted_atoms": {"columns": "atom, x, y and z (Å from the defect's middle), Bader charge (e), and initial-state shift (eV; Ga 2p and O 1s) from its own site in the perfect crystal, or for one of the defect's own atoms from its reference", "rows": ["Hg1 0.000 0.000 0.000 +1.07 –", "O2 -2.185 0.001 -0.110 -1.25 -0.81", "O3 0.555 -1.869 -1.076 -1.23 -0.67", "O4 0.555 1.870 -1.083 -1.23 -0.67", "O5 2.081 -0.002 1.061 -1.27 -0.67", "O6 -0.129 1.730 1.711 -1.28 -0.71", "O7 -0.128 -1.731 1.718 -1.28 -0.72", "O8 -1.083 0.001 -2.907 -1.29 +0.01", "Ga9 0.002 3.100 0.251 +2.00 -0.50", "Ga10 0.002 -3.099 0.262 +2.00 -0.50", "Ga11 -0.112 -1.573 -2.737 +1.90 -0.31", "Ga12 -0.112 1.574 -2.743 +1.90 -0.30", "Ga13 1.723 1.524 2.332 +2.00 -0.45", "Ga14 3.262 0.000 -0.357 +1.90 -0.33", "Ga15 1.726 -1.526 2.339 +2.00 -0.45", "Ga16 -3.005 -1.568 -0.410 +1.91 -0.44"]}, "primitive_cell_Å": ["0.0000 3.0398 0.0000", "-1.3888 0.0000 5.6410", "6.1283 -1.5199 0.0022"], "supercell_matrix": [[-2, -2, -1], [-4, 1, 0], [1, -1, -2]], "nearest_image_Å": 12.6}, "run_times": ["r²SCAN relaxation in VASP, with core levels and a triplet's single point (170 atoms): 1,786 s on 16 vCPUs (AMD EPYC).", "r²SCAN relaxation of the perfect cell in VASP, with core levels (170 atoms): 1,010 s on 16 vCPUs (AMD EPYC).", "r²SCAN single point in VASP, and its Bader charges in critic2, 2 runs (170 atoms): 614 to 856 s each on 16 vCPUs (AMD EPYC).", "r²SCAN single points without a core hole and with each, in VASP, from a semilocal warm-up, 3 runs (170 atoms): 1,488 to 2,180 s each on 16 vCPUs (AMD EPYC, Intel Xeon).", "HSE06 single point without a core hole, in VASP, from a semilocal warm-up, 2 runs (170 atoms): 2,408 to 2,987 s each on 16 vCPUs (AMD EPYC).", "HSE06 single point with a core hole, in VASP, from a semilocal warm-up, 7 runs (170 atoms): 2,048 to 3,844 s each on 16 vCPUs (AMD EPYC, Intel Xeon).", "PBEsol single points without a core hole and with each, in VASP, from a semilocal warm-up, 3 runs (170 atoms): 561 to 742 s each on 16 vCPUs (AMD EPYC).", "PBEsol single point without a core hole, in VASP, from a semilocal warm-up (170 atoms): 371 s on 16 vCPUs (AMD EPYC)."]}